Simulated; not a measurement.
{"formula": "Li3BN2", "space_group": "P2_1/c", "property": "infrared spectrum", "method": {"name": "r²SCAN, from the harmonic vibrations at Γ and the Born charges", "program": "dft", "known_error": "In our tests of r²SCAN on 200 measured infrared and Raman lines of 41 crystals, half of the frequencies were within 1.6% and nine in ten within 7%, soft ones worst, but no intensity was compared with a measurement."}, "notes": ["By symmetry, the optical modes are 18Ag + 18Bg, seen in Raman spectra alone; and 17Au + 16Bu, seen in infrared spectra alone.", "Only a few kinds of bond are examined in naming a mode's motion, so it may also stretch others.", "The lines are at their harmonic, transverse frequencies. Stability away from Γ wasn't calculated. Intensities are areas, averaged over directions and for a mole of the formula as it's written. A relative one has the largest as 100, and is null where symmetry forbids the line. Brackets give the direction of the field that is absorbed. Only the main shares of the kinetic energy are given.", "The remaining notes are on the crystal's structure and ground state.", "The gap in r²SCAN is typically 20 to 30% too narrow, by our tests."], "structure": {"cell": {"a": 5.105, "b": 7.039, "c": 6.722, "beta": 112.85}, "sites": [["Li", "4e", 0.2428, 0.2078, 0.3136], ["Li", "4e", 0.2487, 0.5126, 0.1247], ["Li", "4e", 0.2503, 0.5167, 0.5012], ["B", "4e", 0.2851, 0.6803, 0.8239], ["N", "4e", 0.0652, 0.5618, 0.7813], ["N", "4e", 0.4938, 0.2032, 0.1338]], "relaxed_in": "r²SCAN", "starting_structure": "a calculated one from the Materials Project"}, "values": {"infrared_active_lines": 33, "strongest_line_cm-1": 1744, "its_intensity_km_per_mol": 1103, "total_intensity_km_per_mol": 3989, "highest_polar_longitudinal_frequency_cm-1": 1823, "lines": [{"frequency_cm-1": 145, "symmetry": "Au (∥ b)", "relative_intensity": 0, "raman_active": false, "kinetic_energy": "Li 46%, N 45%"}, {"frequency_cm-1": 168, "symmetry": "Bg", "relative_intensity": null, "raman_active": true, "kinetic_energy": "Li 62%, N 32%"}, {"frequency_cm-1": 168, "symmetry": "Au (∥ b)", "relative_intensity": 7, "raman_active": false, "kinetic_energy": "Li 57%, N 42%"}, {"frequency_cm-1": 169, "symmetry": "Bu (⊥ b)", "relative_intensity": 0, "raman_active": false, "kinetic_energy": "N 69%, Li 25%", "motion": "turns BN₂ groups"}, {"frequency_cm-1": 196, "symmetry": "Bu (⊥ b)", "relative_intensity": 17, "raman_active": false, "kinetic_energy": "Li 75%, N 23%"}, {"frequency_cm-1": 202, "symmetry": "Bg", "relative_intensity": null, "raman_active": true, "kinetic_energy": "N 53%, Li 25%, B 23%", "motion": "shifts BN₂ groups"}, {"frequency_cm-1": 208, "symmetry": "Ag", "relative_intensity": null, "raman_active": true, "kinetic_energy": "N 66%, Li 28%"}, {"frequency_cm-1": 215, "symmetry": "Au (∥ b)", "relative_intensity": 0, "raman_active": false, "kinetic_energy": "Li 79%, N 17%"}, {"frequency_cm-1": 217, "symmetry": "Ag", "relative_intensity": null, "raman_active": true, "kinetic_energy": "N 57%, Li 28%", "motion": "shifts BN₂ groups"}, {"frequency_cm-1": 241, "symmetry": "Ag", "relative_intensity": null, "raman_active": true, "kinetic_energy": "N 59%, Li 24%, B 17%", "motion": "shifts BN₂ groups"}, {"frequency_cm-1": 258, "symmetry": "Ag", "relative_intensity": null, "raman_active": true, "kinetic_energy": "N 46%, Li 38%, B 15%"}, {"frequency_cm-1": 271, "symmetry": "Bg", "relative_intensity": null, "raman_active": true, "kinetic_energy": "N 61%, Li 37%", "motion": "turns BN₂ groups"}, {"frequency_cm-1": 275, "symmetry": "Bu (⊥ b)", "relative_intensity": 3, "raman_active": false, "kinetic_energy": "Li 57%, N 41%"}, {"frequency_cm-1": 281, "symmetry": "Au (∥ b)", "relative_intensity": 2, "raman_active": false, "kinetic_energy": "N 48%, Li 34%, B 18%", "motion": "shifts BN₂ groups"}, {"frequency_cm-1": 281, "symmetry": "Bg", "relative_intensity": null, "raman_active": true, "kinetic_energy": "Li 60%, N 39%"}, {"frequency_cm-1": 294, "symmetry": "Ag", "relative_intensity": null, "raman_active": true, "kinetic_energy": "Li 63%, N 35%"}, {"frequency_cm-1": 300, "symmetry": "Bg", "relative_intensity": null, "raman_active": true, "kinetic_energy": "N 53%, Li 41%"}, {"frequency_cm-1": 304, "symmetry": "Au (∥ b)", "relative_intensity": 0, "raman_active": false, "kinetic_energy": "Li 46%, N 44%"}, {"frequency_cm-1": 305, "symmetry": "Ag", "relative_intensity": null, "raman_active": true, "kinetic_energy": "N 56%, Li 36%"}, {"frequency_cm-1": 308, "symmetry": "Bu (⊥ b)", "relative_intensity": 2, "raman_active": false, "kinetic_energy": "N 65%, B 18%, Li 17%"}, {"frequency_cm-1": 335, "symmetry": "Ag", "relative_intensity": null, "raman_active": true, "kinetic_energy": "N 50%, Li 33%, B 17%"}, {"frequency_cm-1": 337, "symmetry": "Bg", "relative_intensity": null, "raman_active": true, "kinetic_energy": "N 39%, Li 36%, B 25%", "motion": "shifts BN₂ groups"}, {"frequency_cm-1": 343, "symmetry": "Au (∥ b)", "relative_intensity": 1, "raman_active": false, "kinetic_energy": "N 52%, Li 40%"}, {"frequency_cm-1": 344, "symmetry": "Bu (⊥ b)", "relative_intensity": 7, "raman_active": false, "kinetic_energy": "Li 58%, N 40%"}, {"frequency_cm-1": 349, "symmetry": "Ag", "relative_intensity": null, "raman_active": true, "kinetic_energy": "Li 91%"}, {"frequency_cm-1": 353, "symmetry": "Bg", "relative_intensity": null, "raman_active": true, "kinetic_energy": "Li 37%, N 37%, B 26%", "motion": "shifts BN₂ groups"}, {"frequency_cm-1": 358, "symmetry": "Au (∥ b)", "relative_intensity": 1, "raman_active": false, "kinetic_energy": "N 54%, Li 38%"}, {"frequency_cm-1": 371, "symmetry": "Bu (⊥ b)", "relative_intensity": 4, "raman_active": false, "kinetic_energy": "Li 90%"}, {"frequency_cm-1": 377, "symmetry": "Bg", "relative_intensity": null, "raman_active": true, "kinetic_energy": "Li 55%, N 43%"}, {"frequency_cm-1": 385, "symmetry": "Ag", "relative_intensity": null, "raman_active": true, "kinetic_energy": "Li 89%"}, {"frequency_cm-1": 391, "symmetry": "Au (∥ b)", "relative_intensity": 9, "raman_active": false, "kinetic_energy": "Li 81%, N 19%"}, {"frequency_cm-1": 395, "symmetry": "Bg", "relative_intensity": null, "raman_active": true, "kinetic_energy": "Li 77%, N 18%"}, {"frequency_cm-1": 396, "symmetry": "Au (∥ b)", "relative_intensity": 28, "raman_active": false, "kinetic_energy": "Li 65%, N 30%"}, {"frequency_cm-1": 397, "symmetry": "Bu (⊥ b)", "relative_intensity": 6, "raman_active": false, "kinetic_energy": "Li 87%"}, {"frequency_cm-1": 400, "symmetry": "Bu (⊥ b)", "relative_intensity": 28, "raman_active": false, "kinetic_energy": "Li 80%"}, {"frequency_cm-1": 405, "symmetry": "Ag", "relative_intensity": null, "raman_active": true, "kinetic_energy": "Li 84%, N 15%"}, {"frequency_cm-1": 423, "symmetry": "Ag", "relative_intensity": null, "raman_active": true, "kinetic_energy": "Li 88%"}, {"frequency_cm-1": 428, "symmetry": "Bu (⊥ b)", "relative_intensity": 26, "raman_active": false, "kinetic_energy": "Li 76%, N 19%"}, {"frequency_cm-1": 435, "symmetry": "Au (∥ b)", "relative_intensity": 7, "raman_active": false, "kinetic_energy": "Li 82%"}, {"frequency_cm-1": 443, "symmetry": "Bu (⊥ b)", "relative_intensity": 18, "raman_active": false, "kinetic_energy": "Li 85%"}, {"frequency_cm-1": 453, "symmetry": "Bg", "relative_intensity": null, "raman_active": true, "kinetic_energy": "Li 82%, N 15%"}, {"frequency_cm-1": 474, "symmetry": "Ag", "relative_intensity": null, "raman_active": true, "kinetic_energy": "Li 95%"}, {"frequency_cm-1": 474, "symmetry": "Bg", "relative_intensity": null, "raman_active": true, "kinetic_energy": "Li 94%"}, {"frequency_cm-1": 484, "symmetry": "Bg", "relative_intensity": null, "raman_active": true, "kinetic_energy": "Li 95%"}, {"frequency_cm-1": 485, "symmetry": "Au (∥ b)", "relative_intensity": 5, "raman_active": false, "kinetic_energy": "Li 92%"}, {"frequency_cm-1": 498, "symmetry": "Bu (⊥ b)", "relative_intensity": 10, "raman_active": false, "kinetic_energy": "Li 72%, N 18%"}, {"frequency_cm-1": 506, "symmetry": "Au (∥ b)", "relative_intensity": 6, "raman_active": false, "kinetic_energy": "Li 92%"}, {"frequency_cm-1": 514, "symmetry": "Ag", "relative_intensity": null, "raman_active": true, "kinetic_energy": "Li 87%"}, {"frequency_cm-1": 524, "symmetry": "Bg", "relative_intensity": null, "raman_active": true, "kinetic_energy": "Li 88%"}, {"frequency_cm-1": 544, "symmetry": "Bg", "relative_intensity": null, "raman_active": true, "kinetic_energy": "Li 93%"}, {"frequency_cm-1": 565, "symmetry": "Ag", "relative_intensity": null, "raman_active": true, "kinetic_energy": "Li 89%"}, {"frequency_cm-1": 579, "symmetry": "Au (∥ b)", "relative_intensity": 0, "raman_active": false, "kinetic_energy": "Li 94%"}, {"frequency_cm-1": 598, "symmetry": "Bu (⊥ b)", "relative_intensity": 0, "raman_active": false, "kinetic_energy": "Li 78%, N 17%"}, {"frequency_cm-1": 620, "symmetry": "Bu (⊥ b)", "relative_intensity": 6, "raman_active": false, "kinetic_energy": "B 67%, N 22%", "motion": "bends BN₂ groups"}, {"frequency_cm-1": 623, "symmetry": "Bg", "relative_intensity": null, "raman_active": true, "kinetic_energy": "B 64%, N 30%", "motion": "bends BN₂ groups"}, {"frequency_cm-1": 631, "symmetry": "Au (∥ b)", "relative_intensity": 2, "raman_active": false, "kinetic_energy": "B 68%, N 25%", "motion": "bends BN₂ groups"}, {"frequency_cm-1": 635, "symmetry": "Ag", "relative_intensity": null, "raman_active": true, "kinetic_energy": "B 69%, N 23%", "motion": "bends BN₂ groups"}, {"frequency_cm-1": 637, "symmetry": "Bu (⊥ b)", "relative_intensity": 4, "raman_active": false, "kinetic_energy": "B 66%, N 18%, Li 16%", "motion": "bends BN₂ groups"}, {"frequency_cm-1": 649, "symmetry": "Ag", "relative_intensity": null, "raman_active": true, "kinetic_energy": "B 62%, N 20%, Li 18%", "motion": "bends BN₂ groups"}, {"frequency_cm-1": 651, "symmetry": "Au (∥ b)", "relative_intensity": 0, "raman_active": false, "kinetic_energy": "B 68%, N 20%", "motion": "bends BN₂ groups"}, {"frequency_cm-1": 656, "symmetry": "Bg", "relative_intensity": null, "raman_active": true, "kinetic_energy": "B 62%, N 28%", "motion": "bends BN₂ groups"}, {"frequency_cm-1": 1089, "symmetry": "Ag", "relative_intensity": null, "raman_active": true, "kinetic_energy": "N 100%", "motion": "stretches B–N symmetrically"}, {"frequency_cm-1": 1090, "symmetry": "Au (∥ b)", "relative_intensity": 0, "raman_active": false, "kinetic_energy": "N 99%", "motion": "stretches B–N symmetrically"}, {"frequency_cm-1": 1095, "symmetry": "Bg", "relative_intensity": null, "raman_active": true, "kinetic_energy": "N 99%", "motion": "stretches B–N symmetrically"}, {"frequency_cm-1": 1102, "symmetry": "Bu (⊥ b)", "relative_intensity": 0, "raman_active": false, "kinetic_energy": "N 99%", "motion": "stretches B–N symmetrically"}, {"frequency_cm-1": 1743, "symmetry": "Au (∥ b)", "relative_intensity": 60, "raman_active": false, "kinetic_energy": "B 72%, N 28%", "motion": "stretches B–N antisymmetrically"}, {"frequency_cm-1": 1744, "symmetry": "Bu (⊥ b)", "relative_intensity": 100, "raman_active": false, "kinetic_energy": "B 72%, N 28%", "motion": "stretches B–N antisymmetrically"}, {"frequency_cm-1": 1749, "symmetry": "Ag", "relative_intensity": null, "raman_active": true, "kinetic_energy": "B 72%, N 28%", "motion": "stretches B–N antisymmetrically"}, {"frequency_cm-1": 1770, "symmetry": "Bg", "relative_intensity": null, "raman_active": true, "kinetic_energy": "B 70%, N 30%", "motion": "stretches B–N antisymmetrically"}]}, "ground_state": {"method": "r²SCAN", "program": "dft", "energy_above_hull_meV_per_atom": 0, "magnetic_order": "none"}, "notes_on_the_results": {"notes": ["The Born charges, as means over directions and each element's atoms, are 1.01 for Li, 1.00 for B and −2.02 for N. A line's dipole needn't follow from the mean Born charges, since their principal values run from −0.02 to 2.93 for B and from −3.05 to −1.43 for N."]}, "run_times": {"this_property": ["r²SCAN DFPT Γ-point phonons, permittivity and Born charges with their ground state (24 atoms, 48 k-points, further k-points of its own for the field's response): 36 s on 16 vCPUs (AMD EPYC)."]}}